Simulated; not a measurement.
{"formula": "Au7In3", "space_group": "P-3c1", "property": "orbital make-up of the electronic states", "method": {"name": "r²SCAN, with Löwdin's projections of the states", "program": "our DFT code", "known_error": "In our tests on 61 crystals, our DFT code and VASP agreed within 0.05 eV on a centre and 1 point on a share nine times in ten, but another choice of orbitals often changes a share by 10 to 60% of itself, and typically moves a centre by 0.1 eV, or by 0.3 for an early metal's d and 0.7 for a metal's p."}, "notes": ["Our DFT code projects the states on free atoms' orbitals, made orthogonal by Löwdin's method, and our own script averages over energy, so counts and shares are approximate.", "A shell's centre is the mean energy of the middle 80% of its filled states, over all its element's atoms, and its marks are the means around their 10% and 90% points. Its count includes its share of the bonds, so a formally empty shell has one too.", "Energies are from the Fermi level, and states are counted down to −12 eV, or −17 for In 5s and In 5p. A shell may have gaps between its marks, so its centre is a mean and needn't be a level. Weight in a distant band can pull a mark far out, and the centre too.", "Densities of states are of both spins, and are converged to about 5%, except beside narrow peaks and in dips. Those at the Fermi level are averaged over about 0.1 eV, so beside a steep edge they take in its tail.", "The rest of the states lies in shells that aren't named, such as most elements' outer s, or in no orbital, as between the atoms. Most metals' empty p shells aren't projected on, so their neighbours' counts and shares take in part of that weight.", "These states are calculated without spin–orbit coupling, which would split Au 5d and In 5p."], "structure": {"cell": {"a": 12.476, "c": 8.543}, "sites": [["Au", "2b", 0, 0, 0], ["Au", "4d", "1/3", "2/3", 0.1708], ["Au", "12g", 0.0074, 0.2259, 0.0802], ["Au", "12g", 0.1016, 0.4338, 0.6325], ["Au", "12g", 0.1272, 0.4564, 0.2956], ["In", "6f", 0.8204, 0, 0.25], ["In", "12g", 0.1469, 0.4831, 0.9636]], "relaxed_in": "r²SCAN", "starting_structure": "a measured one from the Crystallography Open Database"}, "values": {"filled_shells": {"Au 5d": {"electrons_per_atom": 9.7, "centre_eV": -4.86, "lower_mark_eV": -6.5, "upper_mark_eV": -3.2}, "In 5s": {"electrons_per_atom": 1.4, "centre_eV": -6.04, "lower_mark_eV": -9.1, "upper_mark_eV": -1.2}, "In 5p": {"electrons_per_atom": 2.3, "centre_eV": -4.11, "lower_mark_eV": -7.8, "upper_mark_eV": -0.7}}, "states_at_the_fermi_level_per_eV_per_atom": 0.24, "mean_states_per_eV_per_atom_in_ranges_from_the_fermi_level": {"−1.5 to 0 eV": 0.28, "−0.3 to 0 eV": 0.22, "0 to 0.3 eV": 0.25, "0 to 1.5 eV": 0.3}, "shares_at_the_fermi_level_percent": {"In 5p": 39, "Au 5d": 20, "In 5s": 14, "the rest": 27}, "states_at_the_fermi_level_per_eV_per_atom_of_its_element": {"Au 5d": 0.067, "In 5s": 0.11, "In 5p": 0.31}}, "ground_state": {"method": "r²SCAN", "program": "our DFT code", "energy_above_hull_meV_per_atom": 0, "magnetic_order": "none"}, "notes_on_the_results": {"notes": ["Within 1.5 eV of the Fermi level the density of states, per eV and atom and averaged over about 0.1 eV, is highest (0.37) at the upper end of that range. Within 1.5 eV of the Fermi level it is lowest (0.21) at −0.15 eV.", "The remaining notes are on the crystal's structure and ground state.", "The crystal's relaxation began in space group P-3 with 60 atoms in the primitive cell, and ended within 0.03 Å of the higher symmetry of space group P-3c1."]}, "run_times": {"this_property": ["Our DFT code, r²SCAN single point with density of states (60 atoms, 4×4×4 k-mesh, 288-point k-mesh for the density of states): 8.3 min on 16 vCPUs (AMD EPYC)."]}}